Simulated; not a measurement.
{"formula": "KCu3S2", "space_group": "C2/m", "property": "relaxed structure and ground state", "method": {"name": "rVV10", "program": "VASP 6.6.1", "in_general": "The crystal is relaxed with density functional theory in VASP, a plane-wave PAW code, using rVV10, a nonlocal van der Waals functional, with spin. DFT starts from a learned potential's guess (PET-MAD or PET-OMat) where that lies near the starting structure, and from the starting structure too where the guess goes far. A few collinear magnetic orders are tried wherever a moment survives, and the relaxation keeps the starting symmetry unless such an order lowers it. All this is at 0 K, for perfectly ordered crystals, without zero-point energy, spin–orbit coupling or a Hubbard U. VASP gives the energies, forces and stresses, and our own optimiser moves the atoms and the cell, with the stress corrected for the finite cutoff."}, "structure": {"cell": {"a": 14.707, "b": 3.928, "c": 8.296, "beta": 113.73}, "sites": [["K", "4i", 0.1333, 0, 0.04], ["Cu", "4i", 0.0694, 0, 0.4139], ["Cu", "4i", 0.3089, 0, 0.5894], ["Cu", "4i", 0.404, 0, 0.3557], ["S", "4i", 0.1947, 0, 0.7044], ["S", "4i", 0.4776, 0, 0.7622]], "relaxed_in": "rVV10", "starting_structure": "a measured one from the Crystallography Open Database", "before_relaxation": {"space_group": "C2/m", "cell": {"a": 14.773, "b": 3.946, "c": 8.182, "beta": 113.5}, "sites": [["K", "4i", 0.1346, 0, 0.0433], ["Cu", "4i", 0.0606, 0, 0.4021], ["Cu", "4i", 0.3116, 0, 0.5735], ["Cu", "4i", 0.4036, 0, 0.3564], ["S", "4i", 0.1953, 0, 0.6847], ["S", "4i", 0.4796, 0, 0.7605]]}}, "values": {"volume_Å3_per_atom": 18.28, "density_g_per_cm3": 4.45, "formation_energy_eV_per_atom": -0.495, "band_gap_eV": 0.33, "least_direct_gap_eV": 0.44, "magnetic_order": "none"}, "measured": ["Measured at an unlisted temperature: a = 14.773 Å, b = 3.946 Å, c = 8.182 Å and β = 113.50° (Zeitschrift für Naturforschung B 32, 11, 1977; COD 7221193). The relaxed volume is 0.3% larger. In the measured cell, the relaxed fractional coordinates put every atom within 0.17 Å of its measured place."], "notes_on_the_results": {"notes": ["Relaxed KCu₃S₂: space group C2/m, 12 atoms in the primitive cell, 18.28 Å³ per atom, 4.45 g/cm³", "Neighbours: K has 7 S at 3.19 to 3.37 Å. Cu1 has 3 S (1 at 2.37 and 2 at 2.38 Å) and 7 Cu at 2.66 to 3.01 Å. Cu2 has 2 S at 2.24 and 2.31 Å (123° apart) and 5 Cu (2 at 2.64, 2 at 2.67 and 1 at 2.81 Å) [2 more S at 3.11 Å]. Cu3 has 3 S (1 at 2.31 and 2 at 2.37 Å) and 6 Cu at 2.66 to 3.01 Å [1 more S at 3.10 Å]. S1 has 4 Cu (1 at 2.24 and 3 at 2.37 Å) and 3 K (2 at 3.23 and 1 at 3.26 Å). S2 has 4 Cu (2 at 2.31 and 2 at 2.38 Å) and 4 K (2 at 3.19 and 2 at 3.37 Å) [SCu₄K₄ square antiprism]. The shortest K–Cu distance is 3.45 Å and K–K 3.70 Å.", "Formation energy: −0.495 eV per atom, from bcc K (space group Im-3m), fcc Cu (space group Fm-3m) and orthorhombic S₈ (space group Fddd).", "Magnetism: no moments survive from a start with parallel spins.", "Band gap (rVV10): 0.33 eV, indirect, from the zone-boundary point k = (1, 0, −0.5) to Γ. The least direct gap is 0.44 eV, at Γ. Here k is in the reciprocal axes of the conventional cell."]}, "run_times": {"this_calculation": ["VASP, rVV10 single point, 2 runs (12 atoms): 61 s (24 k-points, spin-polarised, light settings) and 1.8 min (96 k-points) on 16 vCPUs.", "The learned potential PET-OMat, finite-difference Hessian to precondition DFT's relaxation (12 atoms): 11 s on 4 vCPUs (Intel Xeon).", "VASP, rVV10 relaxation (12 atoms, 48 k-points, 5 steps): 4.2 min on 16 vCPUs (Intel Xeon).", "VASP, rVV10 single point with band energies (12 atoms, 96 k-points, bands at 199 k-points): 4.8 min on 16 vCPUs (AMD EPYC).", "Together these used 3.1 vCPU-hours."]}}